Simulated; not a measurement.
{"formula": "Zr2Au6In", "space_group": "C2/m", "property": "electric field gradients and quadrupole couplings", "method": {"name": "r²SCAN", "program": "dft", "known_error": "These runs use's own PAW data, which differ from the ground state's."}, "notes": ["The gradients are for atoms at rest. Vzz is the tensor's principal value of largest size. A coupling is the size of eQVzz/h, for the isotope's tabulated quadrupole moment Q (Stone, IAEA, INDC(NDS)-0833, 2021). A site's number counts its element's sites in the structure's order.", "Spin–orbit coupling is left out, which can move the gradients at and beside Au and In. In our tests it moved some heavy elements' by next to nothing, and Bi's in Bi₂Se₃ by over half."], "caution": "Some of these results are doubtful; see the notes after them.", "values": {"sites": {"Zr": {"Vzz_1e21_V_per_m2": -4.03, "asymmetry": 0.46, "isotope": "91Zr", "quadrupole_coupling_size_MHz": 17.1, "highest_NQR_line_MHz": 4.95}, "Au1": {"Vzz_1e21_V_per_m2": 9.83, "asymmetry": 0.47, "Vzz_axis": "along b", "isotope": "197Au", "quadrupole_coupling_size_MHz": 130, "highest_NQR_line_MHz": 67.3}, "Au2": {"Vzz_1e21_V_per_m2": -10.1, "asymmetry": 0.73, "Vzz_axis": "at 20° to its shortest bond (to Au)", "isotope": "197Au", "quadrupole_coupling_size_MHz": 134, "highest_NQR_line_MHz": 72.5}, "In": {"Vzz_1e21_V_per_m2": -1.51, "asymmetry": 0.7, "isotope": "115In", "quadrupole_coupling_size_MHz": 28.2, "highest_NQR_line_MHz": 4.51}}}, "structure": {"cell": {"a": 5.048, "b": 15.398, "c": 5.014, "beta": 119.56}, "sites": [["Zr", "4g", 0, 0.1623, 0], ["Au", "4i", 0.3365, 0, 0.1717], ["Au", "8j", 0.1631, 0.3316, 0.3297], ["In", "2c", 0, 0, 0.5]], "relaxed_in": "r²SCAN", "starting_structure": "a calculated one from the Alexandria database"}, "ground_state": {"method": "r²SCAN", "program": "dft", "energy_above_hull_meV_per_atom": 32, "magnetic_order": "none"}, "notes_on_the_results": {"notes": ["By Löwdin's projections in the DFT code, Au1's d orbitals hold 9.65 electrons, and dxy + dx²−y² − (dxz + dyz)/2 − dz² is +0.02, with z along the axis of Vzz; Au2's d orbitals hold 9.60 electrons, and dxy + dx²−y² − (dxz + dyz)/2 − dz² is +0.04, with z along the axis of Vzz. These counts move charge from anions to cations, so they compare only between sites with like neighbours, and to about 0.03 electron. A positive imbalance makes Vzz more positive, but uneven p orbitals, which aren't counted, often outweigh it.", "The gradient at Au1 and Au2 is less sure than the known error says. Those of linear gold(I) were 11 to 38% too small, and those of square-planar gold(III) up to 1.9 mm/s off, most of all where the measured one is near zero.", "At Zr and In, a coarser mesh of k-points may change the gradient by up to a quarter, or by 0.04 × 10²¹ V/m² where it is small."]}, "run_times": {"this_property": ["r²SCAN single point with electric field gradients (9 atoms, 2,816 k-points): 51 s on 16 vCPUs (Intel Xeon).", "r²SCAN single point with electric field gradients on a coarser k-mesh as a check (9 atoms, 1,404 k-points): 24 s on 16 vCPUs (Intel Xeon).", "r²SCAN single point (9 atoms, 600 k-points): 19 s on 16 vCPUs (AMD EPYC).", "Together these used 25 vCPU-minutes."]}}